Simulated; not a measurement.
{"formula": "Co6Ga5Al", "space_group": "Cmmm", "property": "orbital make-up of the electronic states", "method": {"name": "r²SCAN, with Löwdin's projections of the states", "program": "our DFT code", "known_error": "In our tests on 61 crystals, our DFT code and VASP agreed within 0.05 eV on a centre and 1 point on a share nine times in ten, but another choice of orbitals often changes a share by 10 to 60% of itself, and typically moves a centre by 0.1 eV, or by 0.3 for an early metal's d and 0.7 for a metal's p."}, "notes": ["Our DFT code projects the states on free atoms' orbitals, made orthogonal by Löwdin's method, and our own script averages over energy, so counts and shares are approximate.", "A shell's centre is the mean energy of the middle 80% of its filled states, over all its element's atoms, and its marks are the means around their 10% and 90% points. Its count includes its share of the bonds, so a formally empty shell has one too.", "Energies are from the Fermi level, and states are counted down to −12 eV, or −17 for Ga 4s, Ga 4p and Al 3p. A shell may have gaps between its marks, so its centre is a mean and needn't be a level. Weight in a distant band can pull a mark far out, and the centre too.", "Densities of states are of both spins, and are converged to about 5%, except beside narrow peaks and in dips. Those at the Fermi level are averaged over about 0.1 eV, so beside a steep edge they take in its tail.", "The rest of the states lies in shells that aren't named, such as most elements' outer s, or in no orbital, as between the atoms. Most metals' empty p shells aren't projected on, so their neighbours' counts and shares take in part of that weight.", "The remaining notes are on the crystal's structure and ground state.", "r²SCAN can give a metal moments that are too large, or that the real one lacks, and can choose the wrong order."], "values": {"filled_shells": {"Co 3d": {"electrons_per_atom": 8.0, "centre_eV": -1.8, "lower_mark_eV": -3.9, "upper_mark_eV": -0.7}, "Ga 4s": {"electrons_per_atom": 1.0, "centre_eV": -7.8, "lower_mark_eV": -10.8, "upper_mark_eV": -4.5}, "Ga 4p": {"electrons_per_atom": 2.4, "centre_eV": -4.59, "lower_mark_eV": -9.1, "upper_mark_eV": -1.6}, "Al 3p": {"electrons_per_atom": 2.2, "centre_eV": -4.6, "lower_mark_eV": -9.3, "upper_mark_eV": -1.5}}, "states_at_the_fermi_level_per_eV_per_atom": 0.31, "mean_states_per_eV_per_atom_in_ranges_from_the_fermi_level": {"−1.5 to 0 eV": 1.33, "−0.3 to 0 eV": 0.37, "0 to 0.3 eV": 0.26, "0 to 1.5 eV": 0.44}, "shares_at_the_fermi_level_percent": {"Co 3d": 73, "Ga 4p": 15, "Al 3p": 3, "Ga 4s": 1, "the rest": 7}, "states_at_the_fermi_level_per_eV_per_atom_of_its_element": {"Co 3d": 0.45, "Ga 4s": 0.01, "Ga 4p": 0.11, "Al 3p": 0.11}}, "structure": {"cell": {"a": 4.069, "b": 12.202, "c": 5.602}, "sites": [["Co", "4k", 0, 0, 0.2484], ["Co", "8n", 0, 0.333, 0.2501], ["Ga", "2b", 0.5, 0, 0], ["Ga", "4i", 0, 0.1666, 0], ["Ga", "4j", 0, 0.1648, 0.5], ["Al", "2c", 0.5, 0, 0.5]], "relaxed_in": "r²SCAN", "starting_structure": "a calculated one from the Alexandria database"}, "ground_state": {"method": "r²SCAN", "program": "our DFT code", "energy_above_hull_meV_per_atom": 0, "magnetic_order": "antiferromagnetic"}, "notes_on_the_results": {"notes": ["Within 1.5 eV of the Fermi level the density of states, per eV and atom and averaged over about 0.1 eV, is highest (2.32) at −1.35 eV. It stays above half of that from −1.83 to −0.63 eV. Within 1.5 eV of the Fermi level it is lowest (0.24) at +0.25 eV."]}, "run_times": {"this_property": ["Our DFT code, r²SCAN single point with density of states (12 atoms, 567 k-points, 3,468-point k-mesh for the density of states, spin-polarised): 3.1 min on 16 vCPUs (AMD EPYC)."]}}